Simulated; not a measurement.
{"formula": "Mg5Au4Ge", "space_group": "P4/mmm", "property": "relaxed structure and formation energy", "method": {"name": "r²SCAN", "program": "dft", "known_error": "On alloys and other crystals with few anions or none in our tests, it missed measured formation enthalpies by 0.05 eV per atom and volumes by 1.5% on average. Its competing phases and elements may have used any of our builds. Put on one zero, their energies agreed within 0.13 meV per atom in nine of ten, but about one magnetic run in fifty ended in another state."}, "notes": ["A learned potential took the relaxation's first steps, and DFT finished it. No distortion of lower symmetry was looked for, except any that an order of spins or orbitals brings, so the crystal may be unstable against one.", "The values with spin–orbit coupling rest on a further run, with no atom moved. All the others leave it out.", "The hull is built from a list of measured and predicted phases of these elements, in the same method. Most of those were relaxed by a learned potential and then loosely by DFT, which in a few left the potential's cell as it was.", "In our tests the cohesive energies of 22 transition metals missed by 0.4 eV per atom on average, and a compound carries its elements' errors in proportion.", "The states at the Fermi level are averaged over about 0.1 eV.", "A label such as Mg1 counts that element's sites, in the structure's order.", "The formation energy is relative to hcp Mg, fcc Au and diamond Ge.", "Our list of phases has no other structure of this formula, so none was compared."], "values": {"formation_energy_eV_per_atom": -0.495, "energy_above_hull_meV_per_atom": 46, "cohesive_energy_eV_per_atom": 3.11, "band_gap_eV": 0.0, "states_at_fermi_level_per_eV_per_atom": 0.26, "unenhanced_sommerfeld_coefficient_mJ_per_K2_per_mol_of_atoms": 0.61, "density_g_per_cm3": 9.17, "volume_Å3_per_atom": 17.79, "magnetic_order": "none", "formation_energy_with_spin_orbit_eV_per_atom": -0.502, "band_gap_with_spin_orbit_eV": 0.0, "states_at_fermi_level_with_spin_orbit_per_eV_per_atom": 0.26, "dimensions_of_bonding": 3, "is_polar": false, "nearest_neighbours_Å": {"Mg–Au": 2.83, "Mg–Ge": 2.92}, "neighbours": {"Mg1": "8 Au at 2.83 Å and 6 Mg (4 at 3.27 and 2 at 3.28 Å)", "Mg2": "8 Au at 2.83 Å and 6 Mg (5 at 3.27 and 1 at 3.28 Å)", "Mg3": "4 Au at 2.83 Å, 4 Ge at 2.92 Å and 5 Mg at 3.27 Å", "Au1": "8 Mg at 2.83 Å and 6 Au (5 at 3.27 and 1 at 3.28 Å)", "Au2": "8 Mg at 2.83 Å and 5 Au (4 at 3.27 and 1 at 3.28 Å)", "Ge": "8 Mg at 2.92 Å"}, "shortest_distances_of_other_pairs_Å": {"Ge–Ge": 3.27, "Au–Ge": 3.42}, "lowest_mixture_of_other_formulas": [{"formula": "MgAu", "space_group": "Pm-3m", "share_of_atoms": 0.8, "formation_energy_eV_per_atom": -0.61, "structure_is_from": "the Materials Project"}, {"formula": "Mg2Ge", "space_group": "Fm-3m", "share_of_atoms": 0.15, "formation_energy_eV_per_atom": -0.351, "structure_is_from": "the Materials Project"}, {"formula": "Ge", "share_of_atoms": 0.05}], "energy_above_that_mixture_meV_per_atom": 46}, "structure": {"cell": {"a": 3.266, "c": 16.677}, "sites": [["Mg", "1a", 0, 0, 0], ["Mg", "2g", 0, 0, 0.1965], ["Mg", "2g", 0, 0, 0.3925], ["Au", "2h", 0.5, 0.5, 0.0981], ["Au", "2h", 0.5, 0.5, 0.2947], ["Ge", "1d", 0.5, 0.5, 0.5]], "relaxed_in": "r²SCAN", "before_relaxation": {"source": "a calculated one from the Alexandria database", "space_group": "P4/mmm", "cell": {"a": 3.331, "c": 16.549}, "sites": [["Mg", "1a", 0, 0, 0], ["Mg", "2g", 0, 0, 0.196], ["Mg", "2g", 0, 0, 0.3917], ["Au", "2h", 0.5, 0.5, 0.0983], ["Au", "2h", 0.5, 0.5, 0.2949], ["Ge", "1d", 0.5, 0.5, 0.5]]}}, "notes_on_the_results": {"notes": ["The relaxed crystal is itself among the listed phases, one from Alexandria.", "No lower state came from starting with parallel spins."]}, "run_times": {"relaxation_and_ground_state": ["The learned potential PET-MAD, first guess at the structure, which DFT may not use (10 atoms): 11 s on 4 vCPUs (Intel Xeon).", "r²SCAN single point, 5 runs (10 atoms): from 10 s (50 k-points, spin-polarised) to 19 s (256 k-points, spin-polarised, light settings) on 4 vCPUs (Intel Xeon), summing to 76 s.", "r²SCAN relaxation, 2 runs (10 atoms): 22 s (484 k-points, 5 steps) and 54 s (256 k-points, 7 steps) on 4 vCPUs.", "r²SCAN single point with band energies (10 atoms, 288 k-points, bands at 141 k-points): 18 s on 4 vCPUs (AMD EPYC 9R45).", "r²SCAN single point with density of states (10 atoms, 98 k-points, 784-point k-mesh for the density of states): 13 s on 4 vCPUs (Intel Xeon 6975P-C).", "r²SCAN+SOC single point with density of states (10 atoms, 98 k-points, 784-point k-mesh for the density of states): 96 s on 4 vCPUs (Intel Xeon Platinum 8488C).", "Together these used 19 vCPU-minutes."]}}